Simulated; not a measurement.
{"formula": "Sc2ZrAl", "space_group": "I4/mmm", "property": "electric field gradients and quadrupole couplings", "method": {"name": "r²SCAN", "program": "dft", "known_error": "In our tests on 74 crystals, none a known magnet or with a U, 83 quadrupole couplings lay typically 10% from the measured ones, but small ones can be far off, and in four salts with nearly degenerate d orbitals Fe's Mössbauer splittings were mostly 1.6 to 3 times too large."}, "notes": ["The gradients are for atoms at rest. Vzz is the tensor's principal value of largest size. A coupling is the size of eQVzz/h, for the isotope's tabulated quadrupole moment Q (Stone, IAEA, INDC(NDS)-0833, 2021).", "The gradients are those of the magnetic state, whose order, uneven filling of the orbitals or slight distortion can give a site a gradient or an asymmetry that the structure's symmetry forbids. Where it makes a site's atoms differ, the largest is given. An NQR line leaves out the hyperfine field of that order, which would split it."], "caution": "Some of these results are doubtful; see the notes after them.", "values": {"sites": {"Sc": {"Vzz_1e21_V_per_m2": -1.76, "asymmetry": 0.0, "isotope": "45Sc", "quadrupole_coupling_size_MHz": 9.39, "highest_NQR_line_MHz": 2.01}, "Zr": {"Vzz_1e21_V_per_m2": -0.46, "asymmetry": 0.0, "isotope": "91Zr", "quadrupole_coupling_size_MHz": 1.94, "highest_NQR_line_MHz": 0.583}, "Al": {"Vzz_1e21_V_per_m2": 1.48, "asymmetry": 0.0, "Vzz_axis": "along c", "isotope": "27Al", "quadrupole_coupling_size_MHz": 5.24, "highest_NQR_line_MHz": 1.57}}}, "structure": {"cell": {"a": 4.286, "c": 9.327}, "sites": [["Sc", "4d", 0, 0.5, 0.25], ["Zr", "2a", 0, 0, 0], ["Al", "2b", 0, 0, 0.5]], "relaxed_in": "r²SCAN", "starting_structure": "a calculated one from the Alexandria database"}, "ground_state": {"method": "r²SCAN", "program": "dft", "energy_above_hull_meV_per_atom": 75, "magnetic_order": "antiferromagnetic"}, "notes_on_the_results": {"notes": ["By Löwdin's projections, Al's p orbital along the axis of Vzz holds 0.88 electrons, and the two across it 0.92 each on average. These counts move charge from anions to cations, so they compare only between sites with like neighbours, and to about 0.03 electron. In our tests an imbalance of under 0.2 electron followed the gradient poorly.", "At Sc and Zr, a coarser mesh of k-points may change the gradient by up to a quarter, or by 0.04 × 10²¹ V/m² where it is small.", "The remaining notes are on the crystal's structure and ground state.", "DFT often gives a metal weak moments that the real one lacks, so this one's may not be real."]}, "run_times": {"this_property": ["r²SCAN single point with electric field gradients, 2 runs (8 atoms, spin-polarised): 14 s (1,152 k-points) and 34 s (2,352 k-points) on 16 vCPUs.", "r²SCAN single point (8 atoms, 1,600 k-points, spin-polarised): 51 s on 16 vCPUs (Intel Xeon).", "Together these used 26 vCPU-minutes."]}}